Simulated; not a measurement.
{"formula": "Ni2PuO6", "space_group": "Pnnm", "property": "Bader charges", "method": {"name": "r²SCAN+U (U = 2.4 eV on Ni and 1 eV on Pu), with Bader's analysis of the density", "program": "our DFT code", "known_error": "In our tests on over 100 crystals, our DFT code's and VASP's mean charges of an element differed by 0.01 e in the median, and by about 0.3 e at most, in perchlorates, where our DFT code's match a calculation with all the electrons."}, "notes": ["Sites are numbered by element in the order of the structure's list, and are given only where an element's atoms differ by 0.05 e or more.", "A Bader charge is not an oxidation state: in a salt it's usually smaller, and in an alloy it also counts how the atoms share the space.", "Our own script averages the atoms' charges, and gives any maximum of the density on a bond between two like atoms of a non-metal or metalloid to those atoms.", "Electrons between the atoms, as in an electride, count as an atom's unless the density has a maximum there.", "The values leave out spin–orbit coupling.", "The remaining notes are on the crystal's structure and ground state.", "r²SCAN+U can choose the wrong magnetic order, or give one to a crystal that really has none."], "caution": "The crystal's structure or ground state is in some doubt; see the notes after the results.", "values": {"mean_charges_e": {"Ni": 1.44, "Pu": 2.72, "O": -0.93}, "charges_of_unlike_sites_e": {"O1": -0.89, "O2": -0.95}, "mean_basin_volumes_Å3": {"Ni": 8.2, "Pu": 13.0, "O": 12.0}}, "structure": {"cell": {"a": 4.54, "b": 5.099, "c": 8.784}, "sites": [["Ni", "4e", 0, 0, 0.1832], ["Pu", "2c", 0, 0.5, 0], ["O", "4g", 0.2143, 0.1725, 0], ["O", "8h", 0.2417, 0.6745, 0.1682]], "relaxed_in": "r²SCAN+U (U = 2.4 eV on Ni and 1 eV on Pu)", "starting_structure": "a calculated one from the Alexandria database"}, "ground_state": {"method": "r²SCAN+U", "program": "our DFT code", "energy_above_hull_meV_per_atom": 216, "magnetic_order": "ferromagnetic"}, "notes_on_the_results": {"notes": ["The remaining notes are on the crystal's structure and ground state.", "The ground state's moments on plutonium are the spins alone, without the orbital moments that spin–orbit coupling brings. The real moments on plutonium, and their order, may be quite different, or they may vanish.", "The crystal comes out as a metal with its U, which suits insulators: a U favours moments, and an order of charges or orbitals that would open a gap can be missed."]}, "run_times": {"this_property": ["Our DFT code, r²SCAN+U single point with Bader charges (18 atoms, 432 k-points, spin-polarised): 74 s on 16 vCPUs (Intel Xeon)."]}}